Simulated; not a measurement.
{"formula": "SrPbGeO4", "space_group": "P2_12_12_1", "property": "Raman spectrum", "method": {"name": "harmonic modes at Γ, from force constants, Born charges and Raman tensors by perturbation theory in r²SCAN, with Placzek's formula for a powder's areas at 532 nm and 300 K, off resonance", "program": "The DFT code, with our own scripts for the modes, their symmetries and their areas", "known_error": "In our tests on 40 insulators, half of 110 measured Raman lines were met within 1.4%, and nine in ten within 7%; the line of largest area was the one that is measured strongest in 8 of 10 crystals (whose spectra we took from memory), and no efficiency was set against a measured one."}, "notes": ["Strongest means of largest area. Widths aren't calculated, and a narrow line may stand taller.", "Only a few kinds of bond are examined in naming a mode's motion, so it may also stretch others.", "The vibrations are calculated without spin–orbit coupling, which can shift them with such heavy atoms.", "Stability away from Γ wasn't calculated.", "The remaining notes are on the crystal's structure and ground state.", "The gap in r²SCAN is typically 20 to 30% too narrow, by our tests.", "With spin–orbit coupling a gap in r²SCAN is usually too narrow, so it needn't be nearer the real one than the gap without."], "caution": "Some of these results are doubtful; see the notes after them.", "structure": {"cell": {"a": 6.008, "b": 7.323, "c": 9.966}, "sites": [["Sr", "4a", 0.0209, 0.2484, 0.2075], ["Pb", "4a", 0.0681, 0.4371, 0.592], ["Ge", "4a", 0.0247, 0.9634, 0.587], ["O", "4a", 0.0458, 0.5607, 0.0693], ["O", "4a", 0.1075, 0.7374, 0.5499], ["O", "4a", 0.2114, 0.4898, 0.8082], ["O", "4a", 0.2493, 0.9455, 0.1738]], "relaxed_in": "r²SCAN", "starting_structure": "a calculated one from the Materials Project"}, "values": {"lines_allowed_by_symmetry": 81, "strongest_line_cm-1": 239, "strongest_line_percent_of_area": 13, "strongest_line_efficiency_1e-9_per_cm_per_sr": 99, "total_efficiency_1e-9_per_cm_per_sr": 780, "lines": [{"frequency_cm-1": 46, "symmetry": "A", "area_percent_of_strongest": null, "kinetic_energy_and_motion": "Pb 89%"}, {"frequency_cm-1": 47, "symmetry": "B2", "area_percent_of_strongest": null, "kinetic_energy_and_motion": "Pb 83%"}, {"frequency_cm-1": 55, "symmetry": "B3", "area_percent_of_strongest": "<1", "kinetic_energy_and_motion": "Pb 80%"}, {"frequency_cm-1": 56, "symmetry": "B1", "area_percent_of_strongest": "<1", "kinetic_energy_and_motion": "Pb 70%"}, {"frequency_cm-1": 59, "symmetry": "A", "area_percent_of_strongest": 61, "kinetic_energy_and_motion": "Pb 62%, Sr 16%, O 16%"}, {"frequency_cm-1": 64, "symmetry": "B3", "area_percent_of_strongest": 3, "kinetic_energy_and_motion": "Pb 86%"}, {"frequency_cm-1": 65, "symmetry": "B1", "area_percent_of_strongest": 2, "kinetic_energy_and_motion": "Pb 68%, Sr 19%"}, {"frequency_cm-1": 67, "symmetry": "A", "area_percent_of_strongest": 34, "kinetic_energy_and_motion": "Pb 78%"}, {"frequency_cm-1": 73, "symmetry": "B1", "area_percent_of_strongest": 3, "kinetic_energy_and_motion": "Pb 51%, O 19%, Sr 15%"}, {"frequency_cm-1": 79, "symmetry": "B2", "area_percent_of_strongest": 8, "kinetic_energy_and_motion": "Pb 85%"}, {"frequency_cm-1": 95, "symmetry": "B3", "area_percent_of_strongest": 3, "kinetic_energy_and_motion": "Pb 42%, O 30%"}, {"frequency_cm-1": 97, "symmetry": "B2", "area_percent_of_strongest": 5, "kinetic_energy_and_motion": "Sr 63%, O 17%"}, {"frequency_cm-1": 101, "symmetry": "A", "area_percent_of_strongest": 52, "kinetic_energy_and_motion": "O 38%, Pb 30%, Sr 20%"}, {"frequency_cm-1": 105, "symmetry": "A", "area_percent_of_strongest": 2, "kinetic_energy_and_motion": "Sr 78%"}, {"frequency_cm-1": 110, "symmetry": "B2", "area_percent_of_strongest": "<1", "kinetic_energy_and_motion": "Pb 37%, Sr 33%, O 18%"}, {"frequency_cm-1": 116, "symmetry": "A", "area_percent_of_strongest": 26, "kinetic_energy_and_motion": "Sr 64%, O 15%"}, {"frequency_cm-1": 123, "symmetry": "B1", "area_percent_of_strongest": 2, "kinetic_energy_and_motion": "Sr 35%, Pb 30%, Ge 22%"}, {"frequency_cm-1": 130, "symmetry": "B2", "area_percent_of_strongest": "<1", "kinetic_energy_and_motion": "Sr 55%, O 22%, Ge 17%"}, {"frequency_cm-1": 130, "symmetry": "B1", "area_percent_of_strongest": "<1", "kinetic_energy_and_motion": "O 59%, Ge 28%; shifts GeO₄ groups"}, {"frequency_cm-1": 134, "symmetry": "B3", "area_percent_of_strongest": "<1", "kinetic_energy_and_motion": "Sr 58%, O 21%, Ge 17%"}, {"frequency_cm-1": 142, "symmetry": "A", "area_percent_of_strongest": 1, "kinetic_energy_and_motion": "Sr 67%, O 19%"}, {"frequency_cm-1": 144, "symmetry": "B2", "area_percent_of_strongest": 4, "kinetic_energy_and_motion": "Sr 89%"}, {"frequency_cm-1": 152, "symmetry": "B3", "area_percent_of_strongest": "<1", "kinetic_energy_and_motion": "Sr 59%, Ge 19%, O 18%"}, {"frequency_cm-1": 152, "symmetry": "A", "area_percent_of_strongest": 10, "kinetic_energy_and_motion": "O 66%, Ge 19%"}, {"frequency_cm-1": 153, "symmetry": "B1", "area_percent_of_strongest": "<1", "kinetic_energy_and_motion": "Sr 54%, O 31%"}, {"frequency_cm-1": 162, "symmetry": "B3", "area_percent_of_strongest": "<1", "kinetic_energy_and_motion": "O 70%, Ge 19%"}, {"frequency_cm-1": 165, "symmetry": "B3", "area_percent_of_strongest": "<1", "kinetic_energy_and_motion": "Sr 63%, O 25%"}, {"frequency_cm-1": 170, "symmetry": "B2", "area_percent_of_strongest": "<1", "kinetic_energy_and_motion": "O 36%, Ge 29%, Sr 23%"}, {"frequency_cm-1": 171, "symmetry": "B3", "area_percent_of_strongest": "<1", "kinetic_energy_and_motion": "O 64%, Sr 21%; turns GeO₄ groups"}, {"frequency_cm-1": 177, "symmetry": "A", "area_percent_of_strongest": 68, "kinetic_energy_and_motion": "O 64%, Sr 20%"}, {"frequency_cm-1": 182, "symmetry": "B1", "area_percent_of_strongest": 2, "kinetic_energy_and_motion": "Sr 88%"}, {"frequency_cm-1": 188, "symmetry": "B2", "area_percent_of_strongest": 1, "kinetic_energy_and_motion": "O 58%, Ge 38%"}, {"frequency_cm-1": 188, "symmetry": "A", "area_percent_of_strongest": 12, "kinetic_energy_and_motion": "Ge 44%, O 37%; shifts GeO₄ groups"}, {"frequency_cm-1": 188, "symmetry": "B1", "area_percent_of_strongest": 5, "kinetic_energy_and_motion": "O 66%, Ge 15%"}, {"frequency_cm-1": 197, "symmetry": "B2", "area_percent_of_strongest": 9, "kinetic_energy_and_motion": "O 55%, Ge 34%"}, {"frequency_cm-1": 200, "symmetry": "B1", "area_percent_of_strongest": 5, "kinetic_energy_and_motion": "O 46%, Sr 29%, Ge 20%"}, {"frequency_cm-1": 201, "symmetry": "A", "area_percent_of_strongest": 72, "kinetic_energy_and_motion": "O 71%, Ge 24%"}, {"frequency_cm-1": 203, "symmetry": "B1", "area_percent_of_strongest": 5, "kinetic_energy_and_motion": "O 80%; turns GeO₄ groups"}, {"frequency_cm-1": 207, "symmetry": "B3", "area_percent_of_strongest": 3, "kinetic_energy_and_motion": "O 41%, Sr 29%, Ge 26%"}, {"frequency_cm-1": 208, "symmetry": "B3", "area_percent_of_strongest": 2, "kinetic_energy_and_motion": "O 66%, Ge 25%"}, {"frequency_cm-1": 211, "symmetry": "B2", "area_percent_of_strongest": 3, "kinetic_energy_and_motion": "O 90%; turns GeO₄ groups"}, {"frequency_cm-1": 222, "symmetry": "B1", "area_percent_of_strongest": 3, "kinetic_energy_and_motion": "O 78%; turns GeO₄ groups"}, {"frequency_cm-1": 231, "symmetry": "B3", "area_percent_of_strongest": 4, "kinetic_energy_and_motion": "O 65%, Ge 21%"}, {"frequency_cm-1": 234, "symmetry": "B2", "area_percent_of_strongest": 2, "kinetic_energy_and_motion": "O 83%; turns GeO₄ groups"}, {"frequency_cm-1": 239, "symmetry": "A", "area_percent_of_strongest": 100, "kinetic_energy_and_motion": "O 82%; turns GeO₄ groups"}, {"frequency_cm-1": 286, "symmetry": "A", "area_percent_of_strongest": 3, "kinetic_energy_and_motion": "O 94%; bends GeO₄ groups"}, {"frequency_cm-1": 291, "symmetry": "B3", "area_percent_of_strongest": "<1", "kinetic_energy_and_motion": "O 92%; bends GeO₄ groups"}, {"frequency_cm-1": 302, "symmetry": "A", "area_percent_of_strongest": 38, "kinetic_energy_and_motion": "O 92%; bends GeO₄ groups"}, {"frequency_cm-1": 307, "symmetry": "B2", "area_percent_of_strongest": "<1", "kinetic_energy_and_motion": "O 96%; bends GeO₄ groups"}, {"frequency_cm-1": 321, "symmetry": "B1", "area_percent_of_strongest": 2, "kinetic_energy_and_motion": "O 92%; bends GeO₄ groups"}, {"frequency_cm-1": 328, "symmetry": "B3", "area_percent_of_strongest": "<1", "kinetic_energy_and_motion": "O 83%, Ge 15%; bends GeO₄ groups"}, {"frequency_cm-1": 329, "symmetry": "B2", "area_percent_of_strongest": "<1", "kinetic_energy_and_motion": "O 73%, Ge 26%; bends GeO₄ groups"}, {"frequency_cm-1": 338, "symmetry": "A", "area_percent_of_strongest": 19, "kinetic_energy_and_motion": "O 77%, Ge 21%; bends GeO₄ groups"}, {"frequency_cm-1": 340, "symmetry": "B1", "area_percent_of_strongest": 1, "kinetic_energy_and_motion": "O 77%, Ge 20%; bends GeO₄ groups"}, {"frequency_cm-1": 352, "symmetry": "B1", "area_percent_of_strongest": 1, "kinetic_energy_and_motion": "O 73%, Ge 24%; bends GeO₄ groups"}, {"frequency_cm-1": 358, "symmetry": "B3", "area_percent_of_strongest": "<1", "kinetic_energy_and_motion": "O 85%; bends GeO₄ groups"}, {"frequency_cm-1": 372, "symmetry": "A", "area_percent_of_strongest": 3, "kinetic_energy_and_motion": "O 85%; bends GeO₄ groups"}, {"frequency_cm-1": 374, "symmetry": "B2", "area_percent_of_strongest": "<1", "kinetic_energy_and_motion": "O 93%; bends GeO₄ groups"}, {"frequency_cm-1": 380, "symmetry": "B1", "area_percent_of_strongest": 1, "kinetic_energy_and_motion": "O 95%; bends GeO₄ groups"}, {"frequency_cm-1": 381, "symmetry": "B2", "area_percent_of_strongest": 3, "kinetic_energy_and_motion": "O 76%, Ge 22%; bends GeO₄ groups"}, {"frequency_cm-1": 393, "symmetry": "A", "area_percent_of_strongest": 54, "kinetic_energy_and_motion": "O 71%, Ge 26%; bends GeO₄ groups"}, {"frequency_cm-1": 394, "symmetry": "B1", "area_percent_of_strongest": 1, "kinetic_energy_and_motion": "O 76%, Ge 21%; bends GeO₄ groups"}, {"frequency_cm-1": 395, "symmetry": "B3", "area_percent_of_strongest": "<1", "kinetic_energy_and_motion": "O 75%, Ge 22%; bends GeO₄ groups"}, {"frequency_cm-1": 407, "symmetry": "B2", "area_percent_of_strongest": 2, "kinetic_energy_and_motion": "O 90%; bends GeO₄ groups"}, {"frequency_cm-1": 426, "symmetry": "B3", "area_percent_of_strongest": "<1", "kinetic_energy_and_motion": "O 88%; bends GeO₄ groups"}, {"frequency_cm-1": 669, "symmetry": "B1", "area_percent_of_strongest": "<1", "kinetic_energy_and_motion": "O 83%, Ge 17%; stretches Ge–O antisymmetrically"}, {"frequency_cm-1": 672, "symmetry": "A", "area_percent_of_strongest": 2, "kinetic_energy_and_motion": "O 83%, Ge 17%; stretches Ge–O antisymmetrically"}, {"frequency_cm-1": 691, "symmetry": "B3", "area_percent_of_strongest": "<1", "kinetic_energy_and_motion": "O 86%; stretches Ge–O antisymmetrically"}, {"frequency_cm-1": 696, "symmetry": "B2", "area_percent_of_strongest": "<1", "kinetic_energy_and_motion": "O 85%; stretches Ge–O antisymmetrically"}, {"frequency_cm-1": 706, "symmetry": "B3", "area_percent_of_strongest": "<1", "kinetic_energy_and_motion": "O 85%, Ge 15%; stretches Ge–O antisymmetrically"}, {"frequency_cm-1": 706, "symmetry": "B2", "area_percent_of_strongest": "<1", "kinetic_energy_and_motion": "O 86%; stretches Ge–O antisymmetrically"}, {"frequency_cm-1": 707, "symmetry": "A", "area_percent_of_strongest": 37, "kinetic_energy_and_motion": "O 86%; stretches Ge–O antisymmetrically"}, {"frequency_cm-1": 724, "symmetry": "B1", "area_percent_of_strongest": "<1", "kinetic_energy_and_motion": "O 86%; stretches Ge–O antisymmetrically"}, {"frequency_cm-1": 729, "symmetry": "A", "area_percent_of_strongest": 3, "kinetic_energy_and_motion": "O 85%; stretches Ge–O antisymmetrically"}, {"frequency_cm-1": 736, "symmetry": "B1", "area_percent_of_strongest": "<1", "kinetic_energy_and_motion": "O 86%; stretches Ge–O antisymmetrically"}, {"frequency_cm-1": 741, "symmetry": "B3", "area_percent_of_strongest": "<1", "kinetic_energy_and_motion": "O 85%; stretches Ge–O antisymmetrically"}, {"frequency_cm-1": 751, "symmetry": "B2", "area_percent_of_strongest": "<1", "kinetic_energy_and_motion": "O 92%; stretches Ge–O"}, {"frequency_cm-1": 774, "symmetry": "A", "area_percent_of_strongest": 90, "kinetic_energy_and_motion": "O 96%; stretches Ge–O"}, {"frequency_cm-1": 778, "symmetry": "B1", "area_percent_of_strongest": "<1", "kinetic_energy_and_motion": "O 95%; stretches Ge–O"}, {"frequency_cm-1": 781, "symmetry": "B3", "area_percent_of_strongest": "<1", "kinetic_energy_and_motion": "O 93%; stretches Ge–O"}, {"frequency_cm-1": 790, "symmetry": "B2", "area_percent_of_strongest": "<1", "kinetic_energy_and_motion": "O 88%; stretches Ge–O"}], "optical_modes_by_where_symmetry_allows_them": {"Raman": "21A", "Raman and infrared": "20B1 + 20B2 + 20B3"}, "mean_electronic_permittivity": 3.97}, "ground_state": {"method": "r²SCAN", "program": "dft", "energy_above_hull_meV_per_atom": 0, "magnetic_order": "none"}, "notes_on_the_results": {"notes": ["Its lines under 50 cm⁻¹ aren't counted among the strongest, in the shares or in the efficiencies. They lie close to the laser's own line, and their areas go nearly as the inverse square of an unsure frequency. As calculated, and in percent of the strongest line above 50 cm⁻¹, those areas are 43 at 46 and 16 at 47 cm⁻¹.", "The line at 774 cm⁻¹ is 90% as strong as the strongest, so a small error could make them change places.", "In the vibration at 239 cm⁻¹, with the largest move of an atom taken as 0.1 Å, the first-order changes of length include −0.03 to +0.08 Å for Pb–O (2.25 to 2.35 Å long, and changing most at 2.33) and −0.06 to +0.05 Å for Sr–O (2.47 to 2.73 Å long, and changing most at 2.67).", "For the three strongest lines above 50 cm⁻¹, the sites with at least 15% of the kinetic energy are: O1 (35%) and O4 (21%) in the A line at 239 cm⁻¹; O4 (64%) in the A line at 774 cm⁻¹; O2 (31%), O1 (30%) and Ge (24%) in the A line at 201 cm⁻¹. An element's sites are numbered in the structure's order.", "Polar modes are given at their transverse frequencies, with only the Raman area that is scattered within about 15 cm⁻¹ of those. Their longitudinal and oblique waves scatter at other frequencies, up to 799 cm⁻¹, and are left out of the lines, the total and the shares."]}, "run_times": {"this_property": ["r²SCAN DFPT Γ-point phonons, permittivity and Born charges with their ground state (28 atoms, 24 k-points, further k-points of its own for the field's response): 2.1 min on 16 vCPUs (Intel Xeon).", "r²SCAN DFPT Raman tensors and χ⁽²⁾ with their ground state (28 atoms, 18 k-points, 60-point k-mesh for the density and further k-points of its own for the field's response): 6.5 min on 16 vCPUs (Intel Xeon).", "Together these used 2.3 vCPU-hours."]}}